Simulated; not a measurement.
{"formula": "SrRu2O6", "space_group": "P-31m", "property": "infrared spectrum", "method": {"name": "PBEsol+U (U = 3.5 eV on Ru), from the harmonic vibrations at Γ and the Born charges", "program": "dft", "known_error": "In our tests of r²SCAN on 200 measured infrared and Raman lines of 41 crystals, half of the frequencies were within 1.6% and nine in ten within 7%, soft ones worst, but no intensity was compared with a measurement; none of those tests was in PBEsol+U."}, "notes": ["By symmetry, the optical modes are 2A1g + 4Eg, seen in Raman spectra alone; 3A2u + 4Eu, seen in infrared spectra alone; and A1u + 2A2g, seen in neither.", "The lines are at their harmonic, transverse frequencies. Stability away from Γ wasn't calculated. Only some are described one by one, mostly the strongest. Intensities are areas, averaged over directions and for a mole of the formula as it's written. A relative one has the largest as 100, and is null where symmetry forbids the line. Brackets give the direction of the field that is absorbed. Only the main shares of the kinetic energy are given. A line with no motion named may still stretch bonds.", "The remaining notes are on the crystal's structure and ground state.", "r²SCAN can choose the wrong magnetic order, or give one to a crystal that really has none."], "caution": "The crystal's structure or ground state is in some doubt; see the notes after the results.", "values": {"infrared_active_lines": 7, "strongest_line_cm-1": 484, "its_intensity_km_per_mol": 9303, "total_intensity_km_per_mol": 11602, "highest_polar_longitudinal_frequency_cm-1": 660, "lines": [{"frequency_cm-1": 124, "symmetry": "Eu (⊥ c)", "relative_intensity": 2, "raman_active": false, "kinetic_energy": "Sr 77%, Ru 15%"}, {"frequency_cm-1": 300, "symmetry": "Eu (⊥ c)", "relative_intensity": 10, "raman_active": false, "kinetic_energy": "O 87%"}, {"frequency_cm-1": 484, "symmetry": "Eu (⊥ c)", "relative_intensity": 100, "raman_active": false, "kinetic_energy": "O 81%, Ru 19%", "motion": "stretches Ru–O"}, {"frequency_cm-1": 548, "symmetry": "A2u (∥ c)", "relative_intensity": 10, "raman_active": false, "kinetic_energy": "O 72%, Ru 28%", "motion": "stretches Ru–O"}, {"frequency_cm-1": 651, "symmetry": "A1u", "relative_intensity": null, "raman_active": false, "kinetic_energy": "O 100%", "motion": "stretches Ru–O"}], "all_absorbing_lines_cm-1": [124, 126, 243, 300, 484, 508, 548], "their_relative_intensities": [2, 2, 0, 10, 100, 0, 10]}, "structure": {"cell": {"a": 5.216, "c": 5.254}, "sites": [["Sr", "1a", 0, 0, 0], ["Ru", "2d", "1/3", "2/3", 0.5], ["O", "6k", 0.379, 0, 0.2998]], "relaxed_in": "r²SCAN", "starting_structure": "a calculated one from the Materials Project"}, "ground_state": {"method": "r²SCAN", "program": "dft", "energy_above_hull_meV_per_atom": 0, "magnetic_order": "antiferromagnetic"}, "notes_on_the_results": {"notes": ["Perturbation theory here doesn't take r²SCAN with spin, so the crystal was relaxed again in PBEsol+U, with a U of 3.5 eV on Ru. These results are for that crystal, and the structure that is given is the one from which it began. The new cell is 1.1% smaller, and its gap on the k-mesh is 1.27 eV.", "The Born charges, as means over directions and each element's atoms, are 2.92 for Sr, 5.86 for Ru and −2.44 for O.", "The remaining notes are on the crystal's structure and ground state.", "Without a U, the gap in r²SCAN of a compound with moments on an open d shell can be several times too narrow.", "The ground state leaves out spin–orbit coupling, which is strong on Ru, and can change or remove the moments, and with them the order and any gap."]}, "run_times": {"this_property": ["PBEsol+U single point, 2 runs (18 atoms, spin-polarised): 14 s (196 k-points) and 15 s (48 k-points) on 4 vCPUs (AMD EPYC).", "PBEsol+U relaxation (18 atoms, 48 k-points, spin-polarised, 4 steps): 24 s on 4 vCPUs (AMD EPYC).", "PBEsol+U single point with band energies, 3 runs (18 atoms, 196 k-points, spin-polarised): from 7 s (bands at 36 k-points) to 22 s (bands at 16 k-points) on 16 vCPUs, summing to 39 s.", "PBEsol+U DFPT Γ-point phonons, permittivity and Born charges with their ground state (18 atoms, 108 k-points, 144-point k-mesh for the field's response in a reduced basis, spin-polarised): 9.7 min on 16 vCPUs (AMD EPYC).", "Together these used 2.8 vCPU-hours."]}}